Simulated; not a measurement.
{"formula": "Y2Pt2Bi", "space_group": "P4/mbm", "property": "electric field gradients and quadrupole couplings", "method": {"name": "r²SCAN", "program": "dft", "known_error": "These runs use's own PAW data, which differ from the ground state's."}, "notes": ["Spin–orbit coupling is left out, which can move the gradients at and beside Pt and Bi. In our tests it moved some heavy elements' by next to nothing, and Bi's in Bi₂Se₃ by over half.", "We haven't compared a gradient at Pt with measurement, so the known error doesn't cover it."], "caution": "Some of these results are doubtful; see the notes after them.", "values": {"sites": {"Y": {"Vzz_1e21_V_per_m2": 7.95, "asymmetry": 0.46}, "Pt": {"Vzz_1e21_V_per_m2": 23.5, "asymmetry": 0.77}, "Bi": {"Vzz_1e21_V_per_m2": 3.84, "asymmetry": 0.0, "Vzz_axis": "along c", "isotope": "209Bi", "quadrupole_coupling_size_MHz": 39.2, "highest_NQR_line_MHz": 6.54}}}, "structure": {"cell": {"a": 7.962, "c": 3.588}, "sites": [["Y", "4g", 0.1679, 0.6679, 0], ["Pt", "4h", 0.3747, 0.8747, 0.5], ["Bi", "2b", 0, 0, 0.5]], "relaxed_in": "r²SCAN", "starting_structure": "a calculated one from the Alexandria database"}, "ground_state": {"method": "r²SCAN", "program": "dft", "energy_above_hull_meV_per_atom": 79, "magnetic_order": "none"}, "notes_on_the_results": {"notes": ["The gradients are for atoms at rest. Vzz is the tensor's principal value of largest size. A coupling is the size of eQVzz/h, for the isotope's tabulated quadrupole moment Q (Stone, IAEA, INDC(NDS)-0833, 2021, and for Bi arXiv:2503.19488).", "At Bi, a coarser mesh of k-points changes the gradient by 15%.", "By Löwdin's projections in the DFT code, Bi's p orbital along the axis of Vzz holds 1.11 electrons, and the two across it 1.19 each on average. These counts move charge from anions to cations, so they compare only between sites with like neighbours, and to about 0.03 electron. In our tests an imbalance of under 0.2 electron followed the gradient poorly.", "The gradient at Pt is what is left of large parts that cancel.", "At Y and Pt, a coarser mesh of k-points may change the gradient by up to a quarter, or by 0.04 × 10²¹ V/m² where it is small."]}, "run_times": {"this_property": ["r²SCAN single point with electric field gradients (10 atoms, 1,728 k-points): 2.0 min on 4 vCPUs (Intel Xeon).", "r²SCAN single point with electric field gradients on a coarser k-mesh as a check (10 atoms, 768 k-points): 50 s on 4 vCPUs (Intel Xeon).", "r²SCAN single point (10 atoms, 400 k-points): 26 s on 4 vCPUs (AMD EPYC).", "Together these used 13 vCPU-minutes."]}}